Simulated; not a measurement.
{"formula": "C20H28CoN4O12", "space_group": "P-1", "property": "refractive index and optical absorption", "method": {"name": "r²SCAN+rVV10 by independent particles, moved to HSE06's gap, without excitons, local fields, phonons or spin–orbit coupling", "program": "dft", "known_error": "We have no test on magnets, and in our tests on 54 other crystals with direct gaps over 1.2 eV, it missed the refractive index measured below the gap by 3% on average."}, "notes": ["The onsets share the error of HSE06's gap. In our tests on 44 magnetic insulators of 3d metals, HSE06 missed the measured gap, mostly an edge of absorption, by 0.7 eV on average, and was usually too wide.", "Coordinates of k are in the reciprocal axes of the conventional cell.", "The remaining notes are on the crystal's structure and ground state.", "Without a U, the gap in r²SCAN+rVV10 of a compound with moments on an open d shell can be several times too narrow.", "r²SCAN+rVV10 can choose the wrong magnetic order, or give one to a crystal that really has none."], "caution": "Some of these results are doubtful; see the notes after them.", "values": {"refractive_index_at_long_wavelengths": 1.68, "electronic_permittivity": 2.82, "refractive_index_at_589_nm": 1.71, "refractive_index_at_589_nm_by_polarisation": {"at 13° from c": 1.48, "at 32° from a": 1.78, "at 20° from b": 1.84}, "birefringence_at_long_wavelengths": 0.33, "birefringence_at_589_nm": 0.366, "abbe_number": 31, "onset_of_direct_absorption_at_1_per_μm_eV": 3.96, "onset_above_band_gap_eV": 0.2, "onset_of_direct_absorption_at_10_per_μm_eV": 4.02, "direct_absorption_at_589_nm_per_μm": 0, "efficiency_of_an_ideal_solar_cell_0.5_μm_thick_by_direct_absorption_percent": 0.1}, "structure": {"cell": {"a": 6.444, "b": 9.716, "c": 10.386, "alpha": 104.73, "beta": 101.72, "gamma": 109.04}, "sites": [["N", "2i", 0.0122, 0.7793, 0.922], ["N", "2i", 0.0977, 0.7827, 0.2999], ["H", "2i", 0.0702, 0.8815, 0.3277], ["H", "2i", 0.197, 0.0948, 0.2712], ["H", "2i", 0.256, 0.7863, 0.3463], ["H", "2i", 0.2518, 0.1879, 0.8909], ["H", "2i", 0.3126, 0.4039, 0.5213], ["H", "2i", 0.2719, 0.0286, 0.8351], ["H", "2i", 0.2968, 0.1599, 0.5316], ["H", "2i", 0.3325, 0.5977, 0.2536], ["H", "2i", 0.3393, 0.3369, 0.1734], ["H", "2i", 0.3663, 0.8733, 0.0138], ["H", "2i", 0.3784, 0.0799, 0.6319], ["H", "2i", 0.4032, 0.6196, 0.9486], ["H", "2i", 0.405, 0.6853, 0.6258], ["H", "2i", 0.4129, 0.0768, 0.2288], ["Co", "1a", 0, 0, 0], ["C", "2i", 0.041, 0.4916, 0.8373], ["C", "2i", 0.0519, 0.658, 0.5592], ["C", "2i", 0.0745, 0.3429, 0.7971], ["C", "2i", 0.1062, 0.8265, 0.6251], ["C", "2i", 0.1718, 0.4968, 0.1961], ["C", "2i", 0.1775, 0.3513, 0.1508], ["C", "2i", 0.1765, 0.4468, 0.5123], ["C", "2i", 0.2158, 0.7667, 0.9549], ["C", "2i", 0.228, 0.6036, 0.5709], ["C", "2i", 0.2373, 0.6263, 0.9165], ["O", "2i", 0.0533, 0.1257, 0.3939], ["O", "2i", 0.2491, 0.095, 0.9156], ["O", "2i", 0.2631, 0.3423, 0.8549], ["O", "2i", 0.2561, 0.0707, 0.1924], ["O", "2i", 0.3129, 0.9161, 0.7004], ["O", "2i", 0.4339, 0.161, 0.5931]], "relaxed_in": "r²SCAN+rVV10", "starting_structure": "a measured one from the Crystallography Open Database"}, "ground_state": {"method": "r²SCAN+rVV10", "program": "dft", "energy_above_hull_meV_per_atom": 133, "magnetic_order": "ferromagnetic", "kind_of_order_is_decided_in_this_method": false}, "notes_on_the_results": {"notes": ["Every transition is moved up by 2.00 eV, which makes the least direct gap 3.81 eV, as in HSE06. The band gap in HSE06 is 3.77 eV, and without phonons nothing is absorbed between the two.", "The transition across r²SCAN+rVV10's least direct gap, at the zone-boundary point k = (0.5, 0, −0.5), is forbidden or nearly so: its Kane energy 2|p|²/m is under 0.01 eV. The first transition at that point whose mean Kane energy is 1 eV or more lies 2.22 eV higher.", "Some polarisation reaches 1 per μm at 3.95 eV, but from 4.50 to 5.11 eV none does, and only at 5.68 eV do they all. The first polarisation lies at 25° from b and the last at 14° from c, 81° apart. In between, the strongest absorption falls back to 0.00 per μm, at 4.66 eV.", "Up to 11 eV, the mean ε₂, smoothed by 0.1 eV, has 5 peaks, of which the lowest in energy and the most prominent are 0.83 at 4.1 eV, 2.5 at 5.9 eV, 3.6 at 7.2 eV and 1.8 at 8.9 eV.", "The shift exceeds the gap that it corrects, so the strength of the absorption near the edge is uncertain. Where that absorption is strong, the index is uncertain too, even at long wavelengths. In a magnet one shift for all transitions is crude, and those within an ion's own shell, which colour many such crystals, are missing.", "A weaker band lies below the main absorption, and the onset at 1 per μm may be either's.", "The remaining notes are on the crystal's structure and ground state.", "Its volume ends 7% smaller than in the measured structure from which it began. The calculation leaves out thermal and zero-point expansion.", "The magnetic order is undecided, since the lowest states are too close to rank with confidence."]}, "run_times": {"this_property": ["HSE06 single point with band energies (65 atoms, 18 k-points, bands at 6 k-points, spin-polarised): 52 s on 32 vCPUs (AMD EPYC).", "r²SCAN+rVV10 single point with independent-particle optics (65 atoms, 96 k-points, 48-point k-mesh for the optics, 260 bands, k·p interpolation between the k-points, spin-polarised): 4.3 min on 16 vCPUs (Intel Xeon).", "r²SCAN+rVV10 single point with independent-particle optics (65 atoms, 96 k-points, 1 k-point for the optics, 87 empty bands, spin-polarised): 5.7 min on 16 vCPUs (Intel Xeon).", "Together these used 3.1 vCPU-hours."]}}